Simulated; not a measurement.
{"formula": "BaSr4U3O14", "space_group": "Cmce", "property": "phonon spectrum", "method": {"name": "harmonic phonons by finite displacements in r²SCAN", "program": "Our DFT code for the forces and phonopy 4.13 for the interpolation, with our own scripts for the force constants and sums", "known_error": "In our tests of r²SCAN, 11 of 136 crystals with a measured structure had an imaginary mode, and in 7 crystals whose lowest mode was at 20i to 73i cm⁻¹, VASP's lay within 9 cm⁻¹ of it."}, "notes": ["The force constants are from frozen waves at 6 distinct wavevectors, on a superlattice that is at least 16 Å across.", "The LO–TO splitting is from Born charges and ε∞ found by perturbation theory in our DFT code with r²SCAN.", "The zone's boundary is listed only where a wave doubles the cell.", "The dispersion's lines are in the reciprocal axes of the conventional cell, and run from Γ up to the wave that doubles the primitive cell. A point with * is interpolated, which is least sure for the lowest branches, and can make a real mode imaginary. At ζ = 0 the longitudinal modes have their shift for that direction. Only the lowest and the highest modes are listed, and … stands for the rest.", "A negative frequency is an imaginary one.", "Wavevectors q are in the reciprocal axes of the conventional cell.", "The vibrations are calculated without spin–orbit coupling, which can shift them with such heavy atoms.", "The remaining notes are on the crystal's structure and ground state.", "Where empty 5f levels set the gap, that in r²SCAN can be far narrower than a hybrid functional's, and we haven't tested it against measurement.", "With spin–orbit coupling a gap in r²SCAN is usually too narrow, so it needn't be nearer the real one than the gap without."], "caution": "Some of these results are doubtful; see the notes after them.", "structure": {"cell": {"a": 11.394, "b": 11.399, "c": 11.001}, "sites": [["Ba", "4a", 0, 0, 0], ["Sr", "8e", 0.25, 0.0212, 0.25], ["Sr", "8f", 0, 0.2487, 0.2755], ["U", "4b", 0.5, 0, 0], ["U", "8c", 0.25, 0.25, 0], ["O", "8f", 0, 0.0651, 0.6632], ["O", "16g", 0.1267, 0.12, 0.4254], ["O", "16g", 0.1407, 0.1736, 0.1241], ["O", "16g", 0.1701, 0.1373, 0.8826]], "relaxed_in": "r²SCAN", "starting_structure": "a calculated one from the Materials Project"}, "values": {"has_imaginary_modes": true, "most_imaginary_frequency_cm-1": -45, "most_imaginary_at": "q = (1, 0, 0)", "highest_frequency_cm-1": 766, "optical_frequencies_at_gamma_cm-1": [37, 58, 59, 63, 69, 71, 72, 81, 81, 82, 84, 87, 87, 87, 94, 98, 98, 104, 106, 106, 108, 111, 115, 116, 116, 117, 118, 122, 124, 133, 135, 136, 137, 144, 146, 146, 149, 153, 158, 162, 169, 169, 172, 174, 178, 178, 184, 188, 190, 192, 193, 199, 200, 205, 207, 211, 211, 228, 243, 246, 246, 252, 252, 254, 256, 261, 264, 267, 270, 273, 276, 283, 284, 287, 288, 307, 308, 309, 310, 311, 316, 319, 324, 324, 327, 340, 340, 345, 346, 347, 359, 365, 366, 375, 379, 380, 388, 392, 394, 396, 400, 408, 425, 432, 459, 467, 470, 483, 483, 492, 506, 508, 513, 515, 523, 536, 537, 542, 577, 580, 583, 674, 695, 704, 710, 717, 720, 764, 766], "frequencies_at_zone_boundary_cm-1": {"q = (1, 0, 0)": [-45, 57, 58, 60, 61, 65, 69, 72, 73, 76, 78, 82, 83, 83, 87, 90, 90, 90, 92, 97, 102, 102, 102, 109, 110, 114, 117, 126, 126, 126, 129, 129, 132, 133, 134, 139, 139, 148, 149, 153, 155, 156, 157, 158, 158, 161, 163, 164, 173, 176, 178, 178, 194, 195, 196, 199, 217, 218, 218, 221, 224, 230, 240, 241, 244, 247, 247, 250, 258, 268, 275, 283, 283, 285, 290, 296, 297, 302, 303, 309, 322, 322, 326, 327, 333, 333, 335, 336, 337, 338, 344, 349, 352, 354, 355, 358, 369, 373, 373, 375, 387, 389, 396, 402, 414, 419, 442, 447, 450, 457, 481, 483, 488, 490, 510, 515, 520, 526, 533, 535, 577, 586, 640, 645, 679, 681, 722, 724, 728, 729, 756, 762], "q = (1, 0, 1/2)": [-17, -17, 62, 62, 64, 64, 69, 69, 73, 73, 78, 78, 84, 84, 88, 88, 90, 90, 99, 99, 104, 104, 108, 108, 111, 111, 115, 115, 124, 124, 126, 126, 140, 140, 144, 144, 147, 147, 149, 149, 155, 155, 156, 156, 163, 163, 165, 165, 169, 169, 174, 174, 191, 191, 197, 197, 218, 218, 220, 220, 229, 229, 242, 242, 249, 249, 251, 251, 258, 258, 278, 278, 284, 284, 294, 294, 299, 299, 305, 305, 322, 322, 327, 327, 335, 335, 335, 335, 336, 336, 347, 347, 348, 348, 362, 362, 368, 368, 373, 373, 388, 388, 397, 397, 416, 416, 444, 444, 456, 456, 469, 469, 491, 491, 527, 527, 531, 531, 562, 562, 568, 568, 605, 605, 695, 695, 723, 723, 729, 729, 759, 759], "q = (1/2, 1/2, 0)": [33, 33, 50, 50, 57, 57, 70, 70, 72, 72, 78, 78, 85, 85, 90, 90, 93, 93, 97, 97, 100, 100, 102, 102, 109, 109, 117, 117, 122, 122, 128, 128, 136, 136, 140, 140, 145, 145, 146, 146, 153, 153, 161, 161, 168, 168, 171, 171, 179, 179, 184, 184, 191, 191, 200, 200, 207, 207, 214, 214, 235, 235, 240, 240, 252, 252, 262, 262, 264, 264, 268, 268, 272, 272, 296, 296, 299, 299, 302, 302, 313, 313, 327, 327, 331, 331, 332, 332, 332, 332, 346, 346, 354, 354, 365, 365, 377, 377, 385, 385, 387, 387, 390, 390, 434, 434, 436, 436, 460, 460, 474, 474, 498, 498, 504, 504, 526, 526, 558, 558, 570, 570, 633, 633, 687, 687, 710, 710, 726, 726, 762, 762], "q = (0, 0, 1/2)": [35, 35, 45, 45, 54, 54, 62, 62, 74, 74, 74, 74, 81, 81, 89, 89, 91, 91, 94, 94, 98, 98, 103, 103, 110, 110, 118, 118, 125, 125, 128, 128, 136, 136, 141, 141, 142, 142, 149, 149, 149, 149, 156, 156, 175, 175, 182, 182, 185, 185, 192, 192, 193, 193, 198, 198, 209, 209, 214, 214, 238, 238, 248, 248, 255, 255, 255, 255, 265, 265, 268, 268, 276, 276, 278, 278, 286, 286, 308, 308, 311, 311, 313, 313, 323, 323, 323, 323, 339, 339, 349, 349, 358, 358, 364, 364, 378, 378, 380, 380, 395, 395, 408, 408, 420, 420, 448, 448, 464, 464, 488, 488, 489, 489, 508, 508, 514, 514, 565, 565, 565, 565, 598, 598, 700, 700, 719, 719, 722, 722, 765, 765], "q = (1/2, 1/2, 1/2)": [38, 38, 55, 55, 56, 56, 59, 59, 65, 65, 78, 78, 84, 84, 90, 90, 93, 93, 97, 97, 106, 106, 109, 109, 110, 110, 120, 120, 121, 121, 129, 129, 133, 133, 138, 138, 144, 144, 150, 150, 150, 150, 154, 154, 170, 170, 174, 174, 178, 178, 184, 184, 191, 191, 203, 203, 205, 205, 214, 214, 236, 236, 248, 248, 250, 250, 261, 261, 263, 263, 268, 268, 270, 270, 294, 294, 300, 300, 304, 304, 314, 314, 324, 324, 329, 329, 332, 332, 336, 336, 345, 345, 356, 356, 363, 363, 377, 377, 384, 384, 387, 387, 395, 395, 434, 434, 440, 440, 456, 456, 473, 473, 495, 495, 500, 500, 540, 540, 562, 562, 586, 586, 592, 592, 700, 700, 710, 710, 727, 727, 762, 762]}, "dispersion_cm-1": {"(ζ, 0, 0)": {"ζ = 0": [0, 0, 0, 37, 59, 63, 63, 69, 71, 72, 81, 82, 83, 84, 87, 87, 87, 97, "…", 710, 717, 720, 764, 766], "ζ = 1/2*": [22, 39, 47, 48, 61, 63, 68, 70, 71, 72, 77, 82, 83, 84, 85, "…", 713, 723, 724, 761, 764], "ζ = 1": [-45, 57, 59, 60, 61, 65, 69, 72, 73, 76, 78, 82, 83, 83, 87, "…", 724, 728, 729, 756, 762]}, "(0, ζ, 0)": {"ζ = 0": [0, 0, 0, 37, 58, 59, 63, 69, 71, 75, 81, 81, 83, 84, 87, 87, 88, "…", 717, 717, 720, 764, 766], "ζ = 1/2*": [-25, 39, 41, 58, 64, 66, 67, 69, 71, 71, 73, 81, 81, 83, 86, "…", 718, 720, 722, 762, 763], "ζ = 1": [-45, 57, 59, 60, 61, 65, 69, 72, 73, 76, 78, 82, 83, 83, 87, "…", 724, 728, 729, 756, 762]}, "(0, 0, ζ)": {"ζ = 0": [0, 0, 0, 37, 58, 60, 63, 70, 71, 72, 81, 81, 82, 84, 87, 87, 89, "…", 717, 720, 733, 764, 766], "ζ = 1/4*": [20, 23, 34, 37, 56, 61, 61, 66, 70, 71, 80, 80, 82, 84, 85, "…", 718, 720, 730, 764, 766], "ζ = 1/2": [35, 35, 45, 45, 54, 54, 62, 62, 74, 74, 74, 74, 81, 81, 89, 89, 91, 91, 94, 94, 98, 98, 103, 103, 110, 110, 118, 118, 125, 125, "…", 598, 598, 700, 700, 719, 719, 722, 722, 765, 765]}}, "density_of_states": {"bin_width_cm-1": 40, "percent_of_modes": [1, 7, 12, 11, 9, 5, 9, 7, 9, 7, 3, 3, 4, 3, 2, 1, 0, 3, 2, 1], "percent_imaginary": 0.2}, "mean_frequency_cm-1": null, "zero_point_energy_meV_per_atom": null, "vibrational_entropy_J_per_K_mol_atoms": null, "isochoric_heat_capacity_J_per_K_mol_atoms": null}, "ground_state": {"method": "r²SCAN", "program": "our DFT code", "energy_above_hull_meV_per_atom": 0, "magnetic_order": "none"}, "notes_on_the_results": {"notes": ["There are imaginary modes at 2 of the 6 wavevectors that were calculated. The lowest calculated mode is 45i cm⁻¹ at the zone-boundary point q = (1, 0, 0). It has 45% of its kinetic energy on Sr, 42% on O and 13% on U. O moves furthest. So the crystal would distort at 0 K, unless zero-point motion prevents it. Heat can make such a structure stable, which harmonic phonons can't show.", "The optical frequencies at Γ are without the shift of the longitudinal modes, which takes none above the highest.", "The sums over the modes don't count as values, since they need every mode to be real. With every imaginary mode, which is 0.2% of all, taken as a real one of the same size, the sums over the zone give a mean frequency of 283 cm⁻¹, a zero-point energy of 52.7 meV per atom, and at 298 K an entropy of 25.4 and a heat capacity of 20.8 J/(K·mol of atoms). The lowest gap in the spectrum runs from 733 to 756 cm⁻¹.", "The remaining notes are on the crystal's structure and ground state.", "The ground state's band edges weren't searched for again with spin–orbit coupling, so its gap with that may be too wide."]}, "run_times": {"this_property": ["Our DFT code, r²SCAN single point, 166 runs: from 16 s (44 atoms, 32 k-points) to 3.4 min (88 atoms, 16 k-points) on 16 vCPUs, summing to 3.9 h.", "Our DFT code, r²SCAN DFPT permittivity and Born charges with their ground state (44 atoms, 32 k-points, 32-point k-mesh for the field's response in a reduced basis): 21 min on 16 vCPUs (Intel Xeon).", "phonopy, phonon spectrum and thermal properties from given force constants (44 atoms): 10 s on 4 vCPUs (AMD EPYC).", "phonopy, phonon density of states from given force constants (44 atoms): 3 s on 4 vCPUs (AMD EPYC).", "phonopy, phonon dispersion from given force constants (44 atoms): 2 s on 4 vCPUs (AMD EPYC).", "Together these used 67 vCPU-hours."]}}